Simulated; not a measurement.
{"formula": "Na6(PO4)2·H2O", "space_group": "C2/c", "property": "surface energy and band edges", "of": {"face": "(1 0 1)", "termination": "NaO, with Na at 0.23 Å beneath it as cut"}, "method": {"name": "r²SCAN on a slab, with HSE06 for the band edges that are marked so", "program": "dft", "known_error": "In our tests on ten faces, ionisation energies were on average 0.4 eV off in HSE06 and 0.8 in r²SCAN, and up to 1.1 and 1.7 too low (MgO), and seven faces' affinities 0.3 and 0.4 eV off on average, and up to 0.9 and 1.2; the surface energy is untested."}, "notes": ["The band edges are the crystal's own, and leave out the face's states in the gap.", "The cut breaks 24.5 Na–O (2.31 to 3.07 Å) bonds per nm², besides 3.5 H···O (1.73 Å) hydrogen bonds, for the two new faces together.", "The slab is bare and stoichiometric. A learned potential (PET-OMat) chose its cut and starting positions, from which r²SCAN relaxed it, with its middle held. A reconstruction may have been missed.", "The remaining notes are on the crystal's structure and ground state.", "The gap in r²SCAN is typically 20 to 30% too narrow, by our tests."], "caution": "Some of these results are doubtful; see the notes after them.", "structure": {"cell": {"a": 9.546, "b": 5.397, "c": 16.839, "beta": 102.96}, "sites": [["Na", "8f", -0.0008, 0.0951, 0.0984], ["Na", "8f", 0.1485, 0.3311, 0.7845], ["Na", "8f", 0.1839, 0.4731, 0.9519], ["H", "8f", 0.0834, 0.1522, 0.2718], ["P", "8f", 0.1576, 0.3868, 0.6131], ["O", "4e", 0, 0.0434, 0.25], ["O", "8f", 0.0314, 0.4774, 0.6488], ["O", "8f", 0.1014, 0.2332, 0.5349], ["O", "8f", 0.245, 0.3883, 0.0936], ["O", "8f", 0.2427, 0.2825, 0.3241]], "relaxed_in": "r²SCAN", "starting_structure": "a measured one from the Crystallography Open Database", "slab": {"atoms": 190, "thickness_A": 18.5, "surface_cell": {"a": 5.4, "b": 21.14, "gamma": 90.0}}}, "values": {"surface_energy_J_per_m2": 0.49, "ionisation_energy_eV": 5.86, "electron_affinity_eV": 0.48, "ionisation_energy_hse06_eV": 6.69, "electron_affinity_hse06_eV": 0.24, "gap_at_face_eV": 4.37, "filled_surface_states_above_valence_top_eV": 0.64, "empty_surface_states_below_conduction_bottom_eV": 0.38, "tensile_surface_stress_averaged_over_directions_N_per_m": 0.6, "outer_atoms_move_out_from_slab_middle_A": {"Na": -0.04, "O": 0.1}}, "ground_state": {"method": "r²SCAN", "program": "dft", "energy_above_hull_meV_per_atom": 0, "magnetic_order": "none"}, "notes_on_the_results": {"notes": ["The lowest of the face's empty states lies only 0.86 eV under the vacuum level, and so may reach well outside the face."]}, "run_times": {"this_property": ["The learned potential PET-OMat, first guess at the structure, which DFT may not use (38 atoms): 13 s on 4 vCPUs (AMD EPYC).", "The learned potential PET-OMat, screening and relaxations of candidate slabs, 4 runs: from 2.6 min (at most 128 atoms, 1 face) to 20 min (at most 128 atoms, 14 faces) on 16 vCPUs, summing to 35 min.", "r²SCAN relaxation in a fixed cell, 7 runs (cell with vacuum): from 14 s (38 atoms, 9 k-points, 6 steps) to 1.8 min (190 atoms, 3 k-points, 8 steps) on 16 vCPUs, summing to 5.4 min.", "r²SCAN single point, 11 runs: from 6 s (38 atoms, 16 k-points, cell with vacuum) to 2.8 min (190 atoms, 8 k-points, cell with vacuum) on 16 vCPUs, summing to 7.7 min.", "r²SCAN single point, 2 runs (38 atoms): 14 s (9 k-points, cell with vacuum) and 41 s (28 k-points) on 4 vCPUs (Intel Xeon).", "r²SCAN single point with band energies, 3 runs (cell with vacuum): from 78 s (76 atoms, 16 k-points, bands at 38 k-points) to 5.0 min (190 atoms, 8 k-points, bands at 22 k-points) on 16 vCPUs, summing to 8.5 min.", "r²SCAN single point with band energies, 2 runs (38 atoms, bands at 1 k-point): 12 s (15 k-points) and 22 s (16 k-points) on 4 vCPUs (Intel Xeon).", "HSE06 single point with band energies (38 atoms, 15 k-points, bands at 2 k-points): 23 s on 16 vCPUs (AMD EPYC).", "HSE06 single point, 3 runs (cell with vacuum): from 54 s (38 atoms, 9 k-points) to 4.2 min (114 atoms, 3 k-points) on 16 vCPUs, summing to 6.5 min.", "Together these used 17 vCPU-hours.", "These runs were for 4 cuts of its faces together."]}}